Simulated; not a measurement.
{"formula": "Nb3Mn8Ga", "space_group": "P3m1", "property": "altermagnetism and spin splitting", "method": {"name": "r²SCAN", "program": "dft", "known_error": "Its classing of a given order agreed with a second analysis for all 137 antiferromagnets in our tests, so it is as sure as the calculated order and structure."}, "notes": ["The remaining notes are on the crystal's structure and ground state.", "A non-collinear magnetic order, of which none was calculated, may be lower.", "r²SCAN can give a metal moments that are too large, or that the real one lacks, and can choose the wrong order."], "caution": "The crystal's structure or ground state is in some doubt; see the notes after the results.", "values": {"is_altermagnet": false, "largest_spin_moment_within_a_sphere_μB": 2.91}, "structure": {"cell": {"a": 5, "c": 7.933}, "sites": [["Nb", "1a", 0, 0, 0], ["Nb", "1a", 0, 0, 0.3555], ["Nb", "1b", "1/3", "2/3", 0.5032], ["Mn", "1c", "2/3", "1/3", 0.4263], ["Mn", "1c", "2/3", "1/3", 0.9275], ["Mn", "3d", 0.4951, 0.5049, 0.1778], ["Mn", "3d", 0.8386, 0.1614, 0.6798], ["Ga", "1b", "1/3", "2/3", 0.866]], "relaxed_in": "r²SCAN", "starting_structure": "a calculated one, made by putting other elements into a structure from the Materials Project or the Crystallography Open Database and relaxing it with the learned potential PET-OMat"}, "ground_state": {"method": "r²SCAN", "program": "dft", "energy_above_hull_meV_per_atom": 66, "magnetic_order": "antiferromagnetic"}, "notes_on_the_results": {"notes": ["In the calculated order, spins are opposed in 2/3 of the Mn4–Mn4 pairs at 2.42 Å and in 2/3 of the Mn3–Mn3 pairs at 2.43 Å. An element's sites are numbered as they come in the structure. The real crystal's pattern can be another.", "It isn't an altermagnet, since a translation takes one spin's atoms to the other's, which makes the two spins' bands the same at every k-point. None of the orders that were searched is one.", "The remaining notes are on the crystal's structure and ground state.", "In its magnetic order, a distortion strains the crystal by up to 1.4% and shifts atoms by up to 0.10 Å, which is averaged out in the structure that is given."]}}